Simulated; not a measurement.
{"material": "amorphous Ge₁₇Ga₁₄As₉Se₃₁.₂Te₂₈.₈", "family": "chalcogenide glasses", "design": {"Ge": 17, "As": 9, "Sb": 0, "Si": 0, "Ga": 14, "chalcogens": {"Se": 52, "Te": 48}}, "nominal_atomic_percent": {"Ge": 17, "Ga": 14, "As": 9, "Se": 31.2, "Te": 28.8}, "method": "A learned potential (a NEP fitted to r²SCAN-D3) cooled 16 melts of about 400 atoms from 1400 K at 0.5 K/ps in LAMMPS. The melts were cooled under 0.1 GPa, which was then released. The densities and neighbours are the potential's, at 300 K, over the 16 that stayed amorphous. The mean coordination counts an atom's neighbours, which lie within 1.18 times the sum of the covalent radii. The neighbours are counted in the same way. The rest are means over small cells, which the potential quenched faster. r²SCAN-D3 in the DFT code relaxed the atoms without spin, in a cell whose volume the potential had set, and HSE06 was run on the result. A gap lies between a cell's highest filled and lowest empty levels at Γ. The gap without tail states leaves about four orbitals per hundred atoms out of each band. The formation energy is from the elements' crystals, with no correction. The quench is many orders of magnitude faster than any real melt's, and the glass has no hydrogen or pores, so a deposited film may be denser or lighter. This composition may crystallise or unmix when it is really melted. In tests r²SCAN-D3 lowered the potential's resting cells by 20 to 75 meV/atom, so the potential's structures are approximate.", "check_against_measurements": {"summary": "This method's density was compared with 44 bulk chalcogenide glasses. It was 5% low on average and 12% low at worst, and a change between any two was off by 4.4% (root mean square). Between like glasses of one series it did no better than keeping the volume of an atom constant. The error follows the composition, for a reason that is unchecked. Ge–As–Se glasses with at most 25% Ge and at least 60% Se were 6 to 10% too light and GeS₂ 12%, while selenides with 33 to 40% Ge were within 2%, glasses with Ga within about 3%, and tellurides 0 to 5% too light. The number density is the same quantity over the known mean mass, so it has the same errors. No deposited film was compared, and nor was any gap, formation energy or coordination number.", "properties": {"density": {"bar": "met", "least_change_taken_as_resolved": "13%"}, "number density": {"bar": "met", "least_change_taken_as_resolved": "13%"}}}, "density_g_per_cm3": {"mean": 4.857, "standard_error": 0.011}, "atoms_per_nm3": {"mean": 32.415, "standard_error": 0.073}, "mean_coordination": {"mean": 2.843, "standard_error": 0.003}, "formation_energy_ev_per_atom": {"mean": -0.185, "standard_error": 0.004}, "r2scan_gap_ev": {"mean": 0.774, "standard_error": 0.029}, "r2scan_gap_without_tail_states_ev": {"mean": 1.264, "standard_error": 0.039}, "hse06_gap_ev": {"mean": 1.12, "standard_error": 0.042}, "hse06_gap_without_tail_states_ev": {"mean": 1.68, "standard_error": 0.046}, "each_glass_density_g_per_cm3": [4.874, 4.811, 4.846, 4.935, 4.776, 4.85, 4.873, 4.801, 4.875, 4.815, 4.843, 4.884, 4.883, 4.898, 4.83, 4.922], "neighbours": {"As": {"As": {"number": 0.601, "distance_angstrom": 2.511}, "Ga": {"number": 0.061, "distance_angstrom": 2.492}, "Ge": {"number": 0.616, "distance_angstrom": 2.513}, "Se": {"number": 0.562, "distance_angstrom": 2.43}, "Te": {"number": 1.188, "distance_angstrom": 2.667}}, "Ga": {"As": {"number": 0.039, "distance_angstrom": 2.492}, "Ge": {"number": 0.012, "distance_angstrom": 2.476}, "Se": {"number": 2.722, "distance_angstrom": 2.442}, "Te": {"number": 1.225, "distance_angstrom": 2.642}}, "Ge": {"As": {"number": 0.326, "distance_angstrom": 2.513}, "Ga": {"number": 0.01, "distance_angstrom": 2.476}, "Ge": {"number": 0.191, "distance_angstrom": 2.558}, "Se": {"number": 1.668, "distance_angstrom": 2.438}, "Te": {"number": 1.565, "distance_angstrom": 2.682}}, "Se": {"As": {"number": 0.162, "distance_angstrom": 2.43}, "Ga": {"number": 1.221, "distance_angstrom": 2.442}, "Ge": {"number": 0.909, "distance_angstrom": 2.438}, "Se": {"number": 0.003, "distance_angstrom": 2.373}, "Te": {"number": 0.021, "distance_angstrom": 2.69}}, "Te": {"As": {"number": 0.371, "distance_angstrom": 2.667}, "Ga": {"number": 0.596, "distance_angstrom": 2.642}, "Ge": {"number": 0.924, "distance_angstrom": 2.682}, "Se": {"number": 0.022, "distance_angstrom": 2.69}, "Te": {"number": 0.341, "distance_angstrom": 2.84}}}, "small_cells": {"asked": 6, "relaxed": 6, "with_hse06": 6, "whose_relaxation_ended_early": 0, "with_crystalline_order": 0}, "run_times": ["a learned potential's quench at 0.5 K/ps in LAMMPS, 4 melts to a run, 4 runs (399 to 400 atoms): 4,798 to 4,887 s each on 4 vCPUs (AMD EPYC).", "a learned potential's quench of 6 small cells in LAMMPS (80 atoms): 152 s on 4 vCPUs (AMD EPYC).", "r²SCAN-D3 relaxation, 6 runs (77 to 80 atoms): 117 to 941 s each on 16 vCPUs (AMD EPYC, Intel Xeon).", "r²SCAN-D3 single point, 6 runs (77 to 80 atoms): 9 to 11 s each on 16 vCPUs (AMD EPYC).", "HSE06 single point, 6 runs (77 to 80 atoms): 27 to 70 s each on 16 vCPUs (AMD EPYC, Intel Xeon)."]}